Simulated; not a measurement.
{"formula": "MgV5O10", "space_group": "P1", "property": "refractive index and optical absorption", "method": {"name": "r²SCAN+U by independent particles, moved to HSE06's gap, without excitons, local fields, phonons or spin–orbit coupling", "program": "dft", "known_error": "We have no test on magnets, and in our tests on 54 other crystals with direct gaps over 1.2 eV, it missed the refractive index measured below the gap by 3% on average."}, "notes": ["HSE06 can hold up moments and open a false gap in a compound that is really a metal, as many with one d electron or a mixed valence are.", "The onsets share the error of HSE06's gap. In our tests on seven magnetic oxides of Ti or V, HSE06's gap was 0.9 to 2.2 eV wider than the measured one.", "Coordinates of k are in the reciprocal axes of the conventional cell.", "The remaining notes are on the crystal's structure and ground state.", "In our tests on oxides, the gap in r²SCAN with a U missed measured ones by 0.5 eV on average, and was about as often too wide as too narrow.", "r²SCAN+U can choose the wrong magnetic order, or give one to a crystal that really has none."], "caution": "Some of these results are doubtful; see the notes after them.", "structure": {"cell": {"a": 5.316, "b": 5.504, "c": 7.335, "alpha": 78.3, "beta": 69.64, "gamma": 61.1}, "sites": [["Mg", "1a", 0, 0, 0], ["V", "1a", 0.0191, 0.5008, 0.2272], ["V", "1a", 0.2386, 0.4867, 0.7953], ["V", "1a", 0.3322, 0.0236, 0.5904], ["V", "1a", 0.6086, 0.5489, 0.0036], ["V", "1a", 0.9193, -0.0117, 0.4194], ["O", "1a", 0.1071, 0.7933, 0.597], ["O", "1a", 0.1398, 0.2174, 0.4094], ["O", "1a", 0.2136, 0.738, 0.1987], ["O", "1a", 0.4001, 0.3196, 0.9875], ["O", "1a", 0.4027, 0.7655, 0.8078], ["O", "1a", 0.5335, 0.2205, 0.5964], ["O", "1a", 0.7129, 0.7998, 0.4122], ["O", "1a", 0.8109, 0.284, 0.2011], ["O", "1a", 0.8707, 0.7199, 0.0015], ["O", "1a", 1.002, 0.3113, 0.8047]], "relaxed_in": "r²SCAN+U (U = 1 eV on V)", "starting_structure": "a calculated one from the Materials Project"}, "values": {"refractive_index_at_long_wavelengths": 2.69, "electronic_permittivity": 7.23, "refractive_index_at_589_nm": 2.25, "refractive_index_at_589_nm_by_polarisation": {"at 48° from c": 2.03, "at 23° from b": 2.49, "at 47° from c": 2.72}, "birefringence_at_long_wavelengths": 0.785, "birefringence_at_589_nm": 0.692, "abbe_number": null, "onset_of_direct_absorption_at_1_per_μm_eV": 1.48, "onset_above_band_gap_eV": 0.24, "onset_of_direct_absorption_at_10_per_μm_eV": 1.56, "direct_absorption_at_589_nm_per_μm": 29, "efficiency_of_an_ideal_solar_cell_0.5_μm_thick_by_direct_absorption_percent": 25.4}, "ground_state": {"method": "r²SCAN+U", "program": "dft", "energy_above_hull_meV_per_atom": 91, "magnetic_order": "ferromagnetic"}, "notes_on_the_results": {"notes": ["Every transition is moved up by 0.94 eV, which makes the least direct gap 1.48 eV, as in HSE06. The band gap in HSE06 is 1.24 eV, and without phonons nothing is absorbed between the two.", "The transition across r²SCAN+U's least direct gap, at a point near k = (−0.31, 0.34, 0.02), is weak: its Kane energy 2|p|²/m is 0.06 eV, as a mean over polarisations. No transition at that point up to 3.0 eV higher has a mean Kane energy of 1 eV. But absorption is strong just above that gap, so the transition across the least direct gap doesn't describe the edge.", "The polarisations' onsets lie close together: their spread, from where one reaches 1 per μm to where all do, is 0.03 eV.", "Up to 8 eV, the mean ε₂, smoothed, has a peak of 8.1 at 1.8 eV.", "Light of 589 nm lies above the direct gap, so the index there is the real part of a complex one, which we haven't tested and which can change fast with the wavelength. The mean index doesn't rise from 656 nm to 486, where it is 2.76 and 2.21, so it has no Abbe number.", "Sunlight (AM1.5G) offers 38.1 mA/cm² above the band gap of 1.24 eV, of which a film 500 nm thick on a mirror, with no reflection at its front, absorbs 29.5 by direct transitions. With only the radiative loss of a perfect absorber with that gap, a film's efficiency would be 25.4%. That is as uncertain as the absorption near the edge.", "The shift exceeds the gap that it corrects, so the strength of the absorption near the edge is uncertain. Where that absorption is strong, the index is uncertain too, even at long wavelengths. In a magnet one shift for all transitions is crude, and those within an ion's own shell, which colour many such crystals, are missing.", "The remaining notes are on the crystal's structure and ground state.", "Another structure of this formula, one from the Materials Project in space group P1 too but with its atoms arranged differently, lies 14 meV per atom below the crystal."]}, "run_times": {"this_property": ["HSE06 single point with band energies (16 atoms, 48 k-points, bands at 5 k-points, spin-polarised): 1.9 min on 16 vCPUs (AMD EPYC).", "r²SCAN+U single point with independent-particle optics, 2 runs (16 atoms, 245 k-points, spin-polarised): 2.7 min (1 k-point for the optics, 46 empty bands) and 21 min (67 empty bands) on 16 vCPUs (AMD EPYC).", "Together these used 6.8 vCPU-hours."]}}